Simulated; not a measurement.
{"formula": "Bi(HSeO3)(SeO3)", "space_group": "Cc", "property": "point defect", "of": {"defect": "Zr on Bi's site"}, "method": {"name": "HSE06 supercell at one k-point, with the atoms held where r²SCAN+rVV10 left them after a search in PBEsol, and corrected for its size", "program": "VASP 6.6.1, with our DFT code for the band gap and the permittivities, and pydefect 0.10.1 for the correction", "known_error": "Twenty donors' levels were 0.13 eV from measured ones on average, but the eight deeper than 0.1 eV were 0.3 off and the worst 1.2."}, "notes": ["Where Zr has a partly filled d or f shell, its levels are less sure, since its structures and spins are r²SCAN's, and a hybrid too can misplace such a shell.", "In such a compound of Bi, HSE06's gap may be too wide as well as too narrow, and the levels' depths err with it.", "The remaining notes are on the crystal's structure and ground state.", "Without spin–orbit coupling, a wide gap in r²SCAN+rVV10 of an oxide of Bi is typically within about 10% of the measured edge of absorption.", "With spin–orbit coupling a gap in r²SCAN+rVV10 is usually too narrow, so it needn't be nearer the real one than the gap without."], "caution": "Some of these results are doubtful; see the notes after them.", "structure": {"cell": {"a": 5.483, "b": 7.547, "c": 13.939, "beta": 89.24}, "sites": [["Bi", "4a", 0, 0.1936, 0], ["H", "4a", -0.0843, 0.1082, 0.7994], ["Se", "4a", 0.456, 0.0667, 0.1404], ["Se", "4a", 0.478, 0.3081, 0.822], ["O", "4a", 0.2599, 0.2468, 0.3576], ["O", "4a", 0.2215, 0.3257, 0.6235], ["O", "4a", 0.3267, 0.3543, 0.9256], ["O", "4a", 0.2435, 0.2313, 0.1299], ["O", "4a", 0.4093, -0.0261, 0.0276], ["O", "4a", 0.5592, 0.5278, 0.789]], "relaxed_in": "r²SCAN+rVV10", "starting_structure": "a calculated one from the Materials Project"}, "values": {"host_band_gap_eV": 4.88, "stable_charges": [1, -1], "transition_levels": [{"charges": "+1/-1", "above_valence_band_eV": 2.84, "below_conduction_band_eV": 2.04}]}, "ground_state": {"method": "r²SCAN+rVV10", "program": "our DFT code", "energy_above_hull_meV_per_atom": 27, "magnetic_order": "none"}, "notes_on_the_results": {"notes": ["Charges from +1 to −1 were calculated, in a supercell of 120 atoms whose images lie 11.0 Å apart. There, at one k-point, VASP relaxed nine defect structures with PBEsol, and then, with r²SCAN+rVV10, the best at each charge that the defect held. A relaxation stops, often at its first step in the second functional, once it is predicted to gain under 4 meV more in the first or 8 meV in the second, and that gain is counted. One that runs out of steps may have up to 50 meV left. The size correction (after Kumagai and Oba) uses a static permittivity of 8.6 to 18.9 by axis.", "VASP then ran HSE06 on three of the defect's structures and on the perfect cell, with the atoms held. Those are the states that were stable in r²SCAN or might become so, and the hybrid hasn't tested any other charge. The valence-band top is the perfect cell's highest level, moved by r²SCAN's step from its k-point to the true top, and the gap of 4.9 eV is HSE06's by our DFT code. These values leave out spin–orbit coupling, which narrows the ground state's gap by 0.75 eV.", "As the Fermi level rises through the gap, the defect's charge goes from +1 to −1. (+1/−1) lies 2.84 eV above the valence-band top and 2.04 eV below the conduction-band bottom. It takes more than one electron at once (negative U), and there the charge 0 lies 0.29 eV higher.", "Counting from the valence-band top, the study from r²SCAN+rVV10's energies, in the same gap, has (+1/−1) at 2.62 eV.", "At a charge of +1, it has 6 O at 2.06 to 2.20 Å, where Bi had 5 O at 2.21 to 2.44 Å, and one O atom has moved 0.8 Å towards the defect's site. At a charge of −1, it has 7 O at 2.03 to 2.23 Å, where Bi had 5 O at 2.21 to 2.44 Å, and lies 0.3 Å off the site, and 2 O atoms have moved 1.2 to 1.3 Å off their sites.", "Places off the site weren't searched at a charge of +1, and so small an ion may lie lower at one. Only the nearest neighbours are listed, so longer bonds may be left out.", "The remaining notes are on the crystal's structure and ground state.", "The crystal's relaxation moved far from the starting structure."]}, "run_times": {"this_property": ["Our DFT code, r²SCAN single point (20 atoms, 30 k-points): 12 s on 4 vCPUs (Intel Xeon).", "Our DFT code, r²SCAN single point (20 atoms, 144 k-points): 11 s on 16 vCPUs (Intel Xeon).", "Our DFT code, r²SCAN single point with band energies, 2 runs (20 atoms, 30 k-points): 17 s (bands at 45 k-points) and 68 s (bands at 79 k-points) on 16 vCPUs (Intel Xeon).", "Our DFT code, r²SCAN single point with band energies, 2 runs (20 atoms): 22 s (30 k-points, bands at 15 k-points) and 26 s (72 k-points, bands at 4 k-points) on 4 vCPUs (Intel Xeon).", "Our DFT code, HSE06 single point with band energies (20 atoms, 30 k-points, bands at 4 k-points): 14 min on 16 vCPUs (Intel Xeon).", "Our DFT code, r²SCAN DFPT Γ-point phonons, permittivity and Born charges with their ground state (20 atoms, 30 k-points, 144-point k-mesh for the field's response in a reduced basis): 16 min on 16 vCPUs (Intel Xeon).", "pydefect, finite-size charge corrections, 10 runs: 2 to 3 s each on 4 vCPUs (Intel Xeon), summing to 23 s.", "Its runs, timed or not, include those on the perfect crystal, and the semilocal search for the defect's structures."]}}